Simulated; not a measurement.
{"formula": "C15H18ClNO", "space_group": "P2_1", "property": "refractive index and optical absorption", "method": {"name": "r²SCAN+rVV10 by independent particles, moved to HSE06's gap, without excitons, local fields, phonons or spin–orbit coupling", "program": "dft", "known_error": "In our tests on three crystals of molecules or rare-gas atoms the refractive index was 6 to 9% too high, partly because their relaxed cells are denser than the measured ones."}, "notes": ["Local fields, which are strong in a molecule or a molecular ion, would lower the index most along its bonds, and can halve the birefringence, though they hardly changed a carbonate's.", "The onsets rest on HSE06's gap, which is too narrow in such crystals, and leave out excitons, which lower a real edge and so take back much of that error, or reverse it. In our two tests, that gap lay 0.3 and 0.4 eV above the measured edge of absorption.", "The remaining notes are on the crystal's structure and ground state.", "In a crystal of molecules, the gap in r²SCAN+rVV10 was typically 35 to 45% narrower than by G₀W₀ in our tests."], "values": {"refractive_index_at_long_wavelengths": 1.71, "electronic_permittivity": 2.93, "refractive_index_at_589_nm": 1.74, "refractive_index_at_589_nm_by_polarisation": {"at 26° from c": 1.65, "at 50° from a": 1.75, "along b": 1.82}, "birefringence_at_long_wavelengths": 0.158, "birefringence_at_589_nm": 0.175, "abbe_number": 33, "onset_of_direct_absorption_at_1_per_μm_eV": 5.27, "onset_above_band_gap_eV": 0.02, "onset_of_direct_absorption_at_10_per_μm_eV": 5.39, "direct_absorption_at_589_nm_per_μm": 0, "efficiency_of_an_ideal_solar_cell_0.5_μm_thick_by_direct_absorption_percent": 0.0}, "structure": {"cell": {"a": 8.491, "b": 8.92, "c": 9.264, "beta": 113.71}, "sites": [["C", "2a", 0.005, -0.0098, 0.3771], ["C", "2a", 0.0214, 0.1445, 0.4016], ["C", "2a", 0.1027, 0.7406, 0.6993], ["C", "2a", 0.1361, 0.4322, 0.7485], ["C", "2a", 0.1747, 0.6315, 0.3167], ["C", "2a", 0.1802, 0.7212, 0.1823], ["C", "2a", 0.2065, 0.0677, 0.1417], ["C", "2a", 0.2458, 0.6833, 0.8242], ["C", "2a", 0.2609, 0.529, 0.8482], ["C", "2a", 0.2601, 0, 0.018], ["C", "2a", 0.327, 0.7671, 0.1759], ["C", "2a", 0.3459, 0.6357, 0.4599], ["C", "2a", 0.3802, 0.7875, 0.9328], ["C", "2a", 0.493, 0.6052, 0.4095], ["C", "2a", 0.502, 0.7272, 0.2973], ["H", "2a", 0.1038, 0.9156, 0.4543], ["H", "2a", 0.0588, 0.7523, 0.0876], ["H", "2a", 0.0894, 0.861, 0.683], ["H", "2a", 0.0702, 0.6716, 0.3469], ["H", "2a", 0.0679, 0.0564, 0.1059], ["H", "2a", 0.1314, 0.1903, 0.4993], ["H", "2a", 0.1495, 0.3126, 0.7717], ["H", "2a", 0.1398, 0.5153, 0.278], ["H", "2a", 0.2713, 0.0164, 0.2568], ["H", "2a", 0.3445, 0.5554, 0.5486], ["H", "2a", 0.3707, 0.4844, 0.9467], ["H", "2a", 0.3643, 0.7467, 0.5155], ["H", "2a", 0.4059, 0.8775, 0.8658], ["H", "2a", 0.3839, 0.0995, 0.4887], ["H", "2a", 0.4143, 0.1917, 0.7606], ["H", "2a", 0.4382, 0.329, 0.6363], ["H", "2a", 0.4997, 0.7273, 0.9976], ["H", "2a", 0.4727, 0.496, 0.3502], ["O", "2a", 0.247, 0.0708, 0.8998], ["N", "2a", 0.3244, 0.8586, 0.0478], ["Cl", "2a", 0.2542, 0.2638, 0.1634]], "relaxed_in": "r²SCAN+rVV10", "starting_structure": "a measured one from the Crystallography Open Database"}, "ground_state": {"method": "r²SCAN+rVV10", "program": "dft", "energy_above_hull_meV_per_atom": 185, "magnetic_order": "none"}, "notes_on_the_results": {"notes": ["Every transition is moved up by 0.92 eV, which makes the least direct gap 5.25 eV, as in HSE06. That is also its band gap.", "The transition across r²SCAN+rVV10's least direct gap, at Γ, is weak: its Kane energy 2|p|²/m is 0.10 eV, as a mean over polarisations. The first transition at that point whose mean Kane energy is 1 eV or more lies 0.39 eV higher.", "Some polarisation reaches 1 per μm at 5.26 eV, and at 5.38 eV all of them do, a spread of 0.12 eV. The first polarisation lies at 3° from c and the last nearly perpendicular to the bc plane, 86° apart.", "Up to 12 eV, the mean ε₂, smoothed by 0.1 eV, has peaks of 6.7 at 6.1 eV and 0.86 at 7.3 eV.", "The remaining notes are on the crystal's structure and ground state.", "Its volume ends 8% smaller than in the measured structure from which it began. The calculation leaves out thermal and zero-point expansion."]}, "run_times": {"this_property": ["HSE06 single point with band energies (72 atoms, 12 k-points, bands at 6 k-points): 23 s on 16 vCPUs (AMD EPYC).", "r²SCAN+rVV10 single point with independent-particle optics (72 atoms, 36 k-points, 259 bands, k·p interpolation between the k-points): 43 s on 16 vCPUs (AMD EPYC).", "r²SCAN+rVV10 single point with independent-particle optics (72 atoms, 36 k-points, 1 k-point for the optics, 105 empty bands): 33 s on 16 vCPUs (AMD EPYC).", "Together these used 26 vCPU-minutes."]}}